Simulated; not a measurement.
{"property": "core-level binding energies and their shifts (XPS)", "surface": "hydroxylated monoclinic HfO₂(-111), with 2.3 terminal OH and 2.3 bridging OH per nm²", "species": "AlCl3 (aluminium trichloride), adsorbed whole. 2 of its Cl are each bonded to 1 Hf of the surface; its Al is bonded to 2 O of the surface.", "structure_from": "r²SCAN+rVV10 in our DFT code relaxed it, after a search with a learned potential. It's the lowest structure found in which the adsorbate stays whole, and its reactions, which may lead lower, weren't searched for. In that functional it lies at -3.42 eV from the clean slab and the free adsorbate.", "series": ["Core levels after adsorption of the methylaluminium chlorides on hydroxylated monoclinic HfO₂(-111), with 2.3 terminal OH and 2.3 bridging OH per nm², changing the number of Cl", "Core levels after adsorption of compounds of Al on hydroxylated monoclinic HfO₂(-111), with 2.3 terminal OH and 2.3 bridging OH per nm², changing the ligands", "Core levels after adsorption of the compounds MCl3 on hydroxylated monoclinic HfO₂(-111), with 2.3 terminal OH and 2.3 bridging OH per nm², changing the central atom M", "Core levels after adsorption of AlCl3 on hydroxylated crystalline oxides, changing the oxide", "Core levels after adsorption of AlCl3 on hydroxylated HfO₂, changing its form and face", "Core levels after adsorption of AlCl3 on the metals, nitrides and oxides that meet in selective deposition, changing the surface", "Core levels after adsorption of AlCl3 on monoclinic HfO₂(-111), changing how the surface is ended"], "slab": "The slab was cut from the bulk crystal, with 3 trilayers, of which the lowest is held. Water was split on it, at places that were sought with the learned potential PET-MAD and ranked in r²SCAN+rVV10. Its back has the same ending, which is held too. Here its cell has 12 H, 78 O, 36 Hf, Al and 3 Cl in all, on 1.31 nm², which makes 0.76 of the added species per nm². A terminal OH can lean over to bridge two Hf at almost no change of energy, so an adsorbate can move it. On the like face of ZrO₂ every OH is bridging.", "definition": "A binding energy is the energy that takes one electron out of that atom's core shell, with the other electrons relaxed and the nuclei held, as in the main line of an X-ray photoelectron spectrum (XPS). It counts from the clean face's vacuum level, with the substrate's own lines held where they are on the clean face, as spectra are aligned in practice. A measured spectrum counts from the sample's Fermi level, and so lies several eV lower, so it's the distances between the lines here, the substrate's included, that compare with one. A shift is this line less the other, so that a positive one is a higher binding energy. Its initial-state part is the change in the depth of the shell's Kohn–Sham level without a hole, and its final-state part is the rest, which is negative where the hole is better screened. Satellites, multiplets and vibrations are left out.", "method": "Plane-wave PAW DFT in VASP 6.6.1, in r²SCAN, HSE06 and PBEsol, all on that one structure, with a cutoff of 450 eV, real-space projectors, Gaussian smearing of 0.05 eV, the Γ point, and the Coulomb kernel cut off across the vacuum. The PAW files are H, O, Hf_sv_GW, Al_GW and Cl_GW. Each energy is the difference of two self-consistent total energies, with and without the hole (ΔSCF). The hole is spherical and has no spin, and the rest of the core is frozen. The runs have no spin. The electron leaves the slab. Our own classical correction turns the thin slab, with a hole in every cell, into a thick solid with one hole. It treats the hole as a charge in a layered dielectric (after Komsa and Pasquarello, Phys. Rev. Lett. 110, 095505, 2013), whose permittivity is the slab's own answer to a field in r²SCAN. With a hole the bands' fillings are held, with few or no empty bands, so VASP's warnings of too few bands and of their order are expected. The energy is minimised until a step gains under 3 meV, or for at most 16 steps (twice, if those still gain over 30), in PBEsol from the ground state's orbitals, and then in each other functional from the last one's. That aims at the state which grows out of the ground state, though where the hole pulls an empty level down, electrons can drift into it. Charges are Bader's, from critic2, and count the hole's own. They're only a rough guide to a shift, since a hole makes its atom's basin swell, and the border between two atoms of one element moves easily. So a species' gain of Bader electrons overstates what the hole draws from the slab, most of all where its atom is bonded to the surface. A bond here is a distance within about 0.4 Å of the sum of two covalent radii.", "scale": "The calculation gives only differences, so each functional is made to match one measured line of each element, which no shift depends on: Al 2p3/2 at 72.7 eV from the Fermi level in aluminium (as given by Preobrajenski et al., 2021), with HSE06 made to match r²SCAN on AlCl3 gas instead; Cl 2p3/2 at 207.39 eV in HCl gas (as given by Beach, 1985); Hf 4f7/2 at 14.2 eV from the Fermi level in hafnium (as given by the X-Ray Data Booklet), with HSE06 made to match r²SCAN on HfCl4 gas instead; O 1s at 539.9 eV in H2O gas (as given by Ozaki et al., 2016). ", "known_errors": "Our lab check was on OH, water and small molecules on oxides, half of them on TiO₂. r²SCAN missed 14 measured shifts between two lines of one element in one sample by 0.30 eV on average, or 11% of their mean size (HSE06 by 0.31 eV and PBEsol by 0.29 eV), and by 1.1 at most, and had the right sign in 14 of the 14 of 0.2 eV or more. It missed 4 distances between lines of unlike elements by 0.34 eV on average, or 0.16% (HSE06 by 0.26 eV and PBEsol by 0.53 eV), and by 0.5 at most. That met our own marks. It had no case like this one, with such a species on this sort of substrate, so these values' errors may be larger. A transition metal's own line in a compound is less sure: r²SCAN missed 6 measured shifts of Ti, Cr, Fe and Co between gases by 0.45 eV on average, or 18% (HSE06 by 0.30 eV). The scale of Al and Hf is set in a metallic crystal, and carries over to other materials less well. On such scales r²SCAN's binding energies of gases were off from measurements by -0.1 to +0.1 eV for Sn, -1.2 to -0.3 eV for Ti, -1.1 to -0.3 eV for Cr, +0.3 to +0.4 eV for Fe and +0.2 to +0.9 eV for Co (at most 0.3%), and no other element was tested. A distance between such a line and another element's has that error too, and shifts between like compounds should be surer. On the molecules by which we chose the PAW files, r²SCAN's shifts differed on average from those of all-electron PySCF, whose whole core relaxes, by 0.15 eV for Al (6%; 6 molecules; 0.09 eV in the final-state part alone), 0.09 eV for Cl (3%; 7 molecules; 0.03 eV in the final-state part alone), 0.04 eV for Hf (2%; 3 molecules; 0.25 eV in the final-state part alone) and 0.03 eV for O (2%; 8 molecules; 0.05 eV in the final-state part alone). In tests on a few insulators and semiconductors, a line moved by 0.03 eV on average and 0.16 at most with the holes twice as far apart, at the same coverage (21 holes, in PBEsol); by 0.03 eV on average and 0.10 at most with a thicker slab (9 holes, in PBEsol); by 0.01 eV on average and 0.08 at most with a finer k-mesh (15 holes, in PBEsol); by 0.03 eV on average and 0.13 at most with a cutoff of 600 eV and exact projectors (9 holes, in r²SCAN). Between our thin slabs of one compound, the distance of the substrate's own lines from each other varies by up to about 0.4 eV (0.7 in SrTiO₃). No shift of a surface species from a free molecule was checked against measurements, and such a one also has the error of the face's vacuum level. The lines are for this coverage, and include the field of the species in the other cells. In three PBEsol tests outside metals, a quarter of the coverage moved a line by 0.14 to 0.37 eV, or 14 to 27% of the species' change to the vacuum level. A line also depends on its structure: bonds 0.02 Å shorter moved one molecule's Hf 4f by 0.22 eV.", "substrate": {"about": "Its own lines are of a hole on one atom near the clean slab's middle, which is only 5 Å under its outermost atoms, moved by their initial-state shifts to the mean of that element's atoms there.", "binding_energy_eV": {"Hf 4f7/2": {"r²SCAN": 21.33, "HSE06": 21.31, "PBEsol": 20.97}, "O 1s": {"r²SCAN": 535.2, "HSE06": 535.2, "PBEsol": 535.35}}, "standard_deviation_of_those_atoms'_levels_in_r²SCAN_eV": {"Hf": 0.05, "O": 0.21}, "electronic_permittivity_in_the_slab's_middle_in_r²SCAN": 4.5, "change_of_the_vacuum_level_from_the_clean_face's_in_r²SCAN_eV": 0.93}, "lines": [{"line": "Al 2p3/2", "atom": "Al1", "which_is": "Al in AlCl3, bonded to 3 Cl, and to 2 O of the surface", "atoms_like_it_with_itself": 1, "bond_lengths_ang": {"Cl": [2.18, 2.24, 2.25], "surface O": [1.81, 1.94]}, "height_over_the_clean_face's_outermost_heavy_atom_ang": 0.8, "binding_energy_eV": {"r²SCAN": 79.61, "HSE06": 79.58, "PBEsol": 79.33}, "shifts": [{"from": "free AlCl3's Al bonded to 3 Cl", "eV": {"r²SCAN": -3.03, "HSE06": -3.06, "PBEsol": -3.08}, "initial-state_part_in_r²SCAN_eV": -1.71, "final-state_part_in_r²SCAN_eV": -1.32}], "in_r²SCAN": {"bader_charge_without_and_with_the_hole_e": [2.44, 2.69], "species'_gain_of_bader_electrons_with_the_hole": 0.29, "correction_for_the_hole's_images_already_included_eV": 2.68}}, {"line": "Cl 2p3/2", "atom": "Cl2", "which_is": "Cl in AlCl3, bonded to Al, and to Hf of the surface", "atoms_like_it_with_itself": 2, "bond_lengths_ang": {"Al": [2.24], "surface Hf": [2.65]}, "height_over_the_clean_face's_outermost_heavy_atom_ang": 0.8, "binding_energy_eV": {"r²SCAN": 203.82, "HSE06": 203.82, "PBEsol": 203.82}, "shifts": [{"from": "free AlCl3's Cl bonded to Al", "eV": {"r²SCAN": -2.61, "HSE06": -2.61, "PBEsol": -2.62}, "initial-state_part_in_r²SCAN_eV": -1.08, "final-state_part_in_r²SCAN_eV": -1.53}], "in_r²SCAN": {"bader_charge_without_and_with_the_hole_e": [-0.76, -0.01], "species'_gain_of_bader_electrons_with_the_hole": 0.18, "range_of_the_like_atoms'_initial-state_shifts_from_this_one_eV": [0.0, 0.23], "correction_for_the_hole's_images_already_included_eV": 2.63}}, {"line": "Cl 2p3/2", "atom": "Cl3", "which_is": "Cl in AlCl3, bonded to Al", "atoms_like_it_with_itself": 1, "bond_lengths_ang": {"Al": [2.18]}, "height_over_the_clean_face's_outermost_heavy_atom_ang": 2.8, "binding_energy_eV": {"r²SCAN": 202.92, "HSE06": 202.92, "PBEsol": 202.99}, "shifts": [{"from": "free AlCl3's Cl bonded to Al", "eV": {"r²SCAN": -3.51, "HSE06": -3.51, "PBEsol": -3.45}, "initial-state_part_in_r²SCAN_eV": -2.41, "final-state_part_in_r²SCAN_eV": -1.1}], "in_r²SCAN": {"bader_charge_without_and_with_the_hole_e": [-0.82, 0.02], "species'_gain_of_bader_electrons_with_the_hole": 0.15, "correction_for_the_hole's_images_already_included_eV": 2.95}}, {"line": "Hf 4f7/2", "atom": "Hf4", "which_is": "surface Hf bonded to 6 O, and to Cl of the species", "atoms_like_it_with_itself": 2, "bond_lengths_ang": {"O": [2.02, 2.07, 2.15, 2.15, 2.2, 2.27], "species Cl": [2.62]}, "height_over_the_clean_face's_outermost_heavy_atom_ang": -1.6, "binding_energy_eV": {"r²SCAN": 21.55, "HSE06": 21.54, "PBEsol": 21.17}, "shifts": [{"from": "the substrate's own line", "eV": {"r²SCAN": 0.22, "HSE06": 0.24, "PBEsol": 0.2}, "initial-state_part_in_r²SCAN_eV": 0.14, "final-state_part_in_r²SCAN_eV": 0.08}], "in_r²SCAN": {"bader_charge_without_and_with_the_hole_e": [2.65, 2.77], "correction_for_the_hole's_images_already_included_eV": 2.37}}, {"line": "O 1s", "atom": "O5", "which_is": "surface O bonded to 3 Hf, and to Al of the species", "atoms_like_it_with_itself": 1, "bond_lengths_ang": {"Hf": [2.23, 2.27, 2.27], "species Al": [1.94]}, "height_over_the_clean_face's_outermost_heavy_atom_ang": -1.1, "binding_energy_eV": {"r²SCAN": 535.32, "HSE06": 535.33, "PBEsol": 535.43}, "shifts": [{"from": "the substrate's own line", "eV": {"r²SCAN": 0.12, "HSE06": 0.13, "PBEsol": 0.09}, "initial-state_part_in_r²SCAN_eV": -0.12, "final-state_part_in_r²SCAN_eV": 0.24}], "in_r²SCAN": {"bader_charge_without_and_with_the_hole_e": [-1.46, -0.88], "correction_for_the_hole's_images_already_included_eV": 2.42}}, {"line": "O 1s", "atom": "O6", "which_is": "surface O bonded to H and Hf, and to Al of the species", "atoms_like_it_with_itself": 1, "bond_lengths_ang": {"H": [0.96], "Hf": [2.11], "species Al": [1.81]}, "height_over_the_clean_face's_outermost_heavy_atom_ang": 0.1, "binding_energy_eV": {"r²SCAN": 537.25, "HSE06": 537.23, "PBEsol": 537.22}, "shifts": [{"from": "the substrate's own line", "eV": {"r²SCAN": 2.05, "HSE06": 2.04, "PBEsol": 1.87}, "initial-state_part_in_r²SCAN_eV": 0.68, "final-state_part_in_r²SCAN_eV": 1.37}], "in_r²SCAN": {"bader_charge_without_and_with_the_hole_e": [-1.39, -0.87], "correction_for_the_hole's_images_already_included_eV": 2.57}}], "agreement_of_the_functionals": {"shifts_whose_sign_they_agree_on": 5, "shifts_whose_sign_they_disagree_on": 0, "other_shifts_within_0.1_eV_of_zero_in_one_or_more": 1, "their_mean_span": "0.06 eV, or 3% of the shifts' mean size"}, "clean_face's_top_atoms'_binding_energies_in_r²SCAN_eV": ["O bonded to H and Hf, 0.0 Å deep: 535.96", "Hf bonded to 7 O, 1.9 Å deep: 21.28", "Hf bonded to 7 O, 2.2 Å deep: 21.59", "O bonded to H and 2 Hf, 0.6 Å deep: 536.22", "O bonded to 3 Hf, 1.3 Å deep: 534.75", "O bonded to 3 Hf, 1.2 Å deep: 535.15", "Hf bonded to 6 O, 1.9 Å deep: 21.52", "O bonded to 4 Hf, 2.8 Å deep: 535.51", "O bonded to 3 Hf, 2.0 Å deep: 534.75", "O bonded to 3 Hf, 1.7 Å deep: 535.11", "O bonded to 3 Hf, 3.2 Å deep: 535.19"], "structure": {"about": "In Å, with z along the outward normal. The atoms with lines are numbered, and the rest of the species and the slab's nearest atoms follow.", "cell_ang": [[11.87, 0.0, 0.0], [-4.945, 11.033, 0.0], [0.0, 0.0, 24.0]], "atoms": ["Al1 0.00 0.00 0.00", "Cl2 1.22 -1.88 0.05", "Cl3 -0.70 -0.19 2.06", "Hf4 1.43 2.07 -2.33", "O5 0.40 0.09 -1.90", "O6 -1.68 0.16 -0.67", "Cl 0.89 2.06 0.23", "H -2.42 0.06 -0.08", "O 2.67 3.60 -2.74", "O 2.35 1.02 -3.87", "Hf -1.62 0.47 -2.76", "O -0.35 2.02 -3.54", "O 3.20 1.21 -1.45", "O 0.33 3.95 -2.00", "Hf 0.92 -2.02 -2.58", "O -1.13 -1.50 -3.36", "H 3.67 1.90 -0.93", "O -3.57 -0.09 -2.64", "O 2.93 -1.41 -2.57", "O -2.69 2.30 -2.56", "O -0.35 -3.60 -1.97", "O -3.21 -2.52 -1.38", "O 3.75 -3.90 -0.80", "Hf 4.13 0.19 -3.01", "Hf 1.57 5.44 -2.72", "O 2.01 -3.79 -2.74", "Hf -1.46 3.89 -3.01", "O 1.30 2.60 -5.88"]}, "run_times": ["the ground state of a slab in VASP, in PBEsol and then r²SCAN and then HSE06, with its answer to a field (130 atoms): 3,361 s on 16 vCPUs (AMD EPYC).", "a core hole of a slab in VASP, in PBEsol and then r²SCAN and then HSE06, 6 runs (130 atoms): 1,820 to 2,904 s each on 16 vCPUs (AMD EPYC, Intel Xeon)."]}